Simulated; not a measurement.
{"formula": "K2CeScS4", "space_group": "P2/m", "property": "refractive index and optical absorption", "method": {"name": "r²SCAN+rVV10 by independent particles, moved to HSE06's gap, without excitons, local fields, phonons or spin–orbit coupling", "program": "dft", "known_error": "We have no test on magnets, and in our tests on 54 other crystals with direct gaps over 1.2 eV, it missed the refractive index measured below the gap by 3% on average."}, "notes": ["Spin–orbit coupling, which is left out, splits a partly filled f shell, and may change the gap and this spectrum markedly.", "The onsets share the error of HSE06's gap. We have no test on such magnets, and in our tests on 44 magnetic insulators of 3d metals HSE06 missed the measured gap by 0.7 eV on average.", "Coordinates of k are in the reciprocal axes of the conventional cell.", "The remaining notes are on the crystal's structure and ground state.", "r²SCAN leaves the 4f electron of trivalent Ce at the Fermi level, which can make an insulator a metal. A partly filled 4f shell has several states in r²SCAN, and a calculation can end in one that is up to 0.1 eV per atom above the lowest.", "Beside the open 4f shell of trivalent Ce, Eu or Yb, the gap in r²SCAN+rVV10 usually opens at the 4f levels, and was 4 to 8 times too narrow in our tests on five oxides.", "r²SCAN+rVV10 can choose the wrong magnetic order, or give one to a crystal that really has none."], "caution": "The crystal's structure or ground state is in some doubt; see the notes after the results.", "values": {"refractive_index_at_long_wavelengths": 2.07, "electronic_permittivity": 4.29, "refractive_index_at_589_nm": 2.15, "refractive_index_at_589_nm_by_polarisation": {"perpendicular to the ab plane": 2.04, "along b": 2.2, "along a": 2.2}, "birefringence_at_long_wavelengths": 0.127, "birefringence_at_589_nm": 0.161, "abbe_number": null, "onset_of_direct_absorption_at_1_per_μm_eV": 2.58, "onset_above_band_gap_eV": 0.06, "onset_of_direct_absorption_at_10_per_μm_eV": 5.18, "direct_absorption_at_589_nm_per_μm": 0, "efficiency_of_an_ideal_solar_cell_0.5_μm_thick_by_direct_absorption_percent": 10.0}, "structure": {"cell": {"a": 6.97, "b": 4.017, "c": 7.605, "beta": 107.61}, "sites": [["K", "1a", 0, 0, 0], ["K", "1e", 0.5, 0.5, 0], ["Ce", "1f", 0, 0.5, 0.5], ["Sc", "1g", 0.5, 0, 0.5], ["S", "2m", 0.2567, 0, 0.7055], ["S", "2n", 0.2856, 0.5, 0.3027]], "relaxed_in": "r²SCAN+rVV10", "starting_structure": "a calculated one from the Alexandria database"}, "ground_state": {"method": "r²SCAN+rVV10", "program": "dft", "energy_above_hull_meV_per_atom": 35, "magnetic_order": "ferromagnetic", "kind_of_order_is_decided_in_this_method": false}, "notes_on_the_results": {"notes": ["Every transition is moved up by 2.19 eV, which makes the least direct gap 2.52 eV, as in HSE06. That is also its band gap.", "The transition across r²SCAN+rVV10's least direct gap, at the zone-boundary point k = (0.5, 0.5, −0.5), is weak: its Kane energy 2|p|²/m is 0.03 eV, as a mean over polarisations. The first transition at that point whose mean Kane energy is 1 eV or more lies 2.32 eV higher.", "Some polarisation reaches 1 per μm at 2.52 eV, and at 2.83 eV all of them do, a spread of 0.30 eV. The first polarisation lies along b and the last nearly perpendicular to the ab plane, 90° apart.", "Up to 10 eV, the mean ε₂, smoothed by 0.1 eV, has peaks of 0.53 at 3.0 eV, 6.7 at 5.6 eV, 5.3 at 7.6 eV and 6.0 at 9.4 eV.", "The mean index rises by 0.1104 from 656 to 486 nm, for an Abbe number of 10.4, which doesn't count, since the crystal absorbs at or near those wavelengths.", "The mean indices, the absorption, its onsets and the efficiency are from n and k averaged over the three principal polarisations, whose permittivities are the eigenvalues of the complex tensor. The electronic permittivity is the mean of those eigenvalues in the static limit, and so needn't be the mean index squared.", "Sunlight (AM1.5G) offers 6.0 mA/cm² above the band gap of 2.52 eV, of which a film 500 nm thick on a mirror, with no reflection at its front, absorbs 4.9. With only the radiative loss of a perfect absorber with that gap, a film's efficiency would be 10.0%. That is as uncertain as the absorption near the edge.", "The shift exceeds the gap that it corrects, so the strength of the absorption near the edge is uncertain. Where that absorption is strong, the index is uncertain too, even at long wavelengths. A first run for the spectrum, which isn't listed, settled in another electronic state. It was repeated from the ground state's saved density, and its time includes finding that density again. That density is from an SCF without the optical output, with a smearing of 0.05 eV, starting moments of up to 0.98 μB (the ground state's reach 0.98) and the setting mixing: {negative_modes: turned}. The listed iterations are the optical run's alone. The same happened to the run for the transitions at the least direct gap. In a magnet one shift for all transitions is crude, and those within an ion's own shell, which colour many such crystals, are missing. r²SCAN+rVV10 misplaces the f levels of Ce, so the transitions from or to them are unreliable.", "The remaining notes are on the crystal's structure and ground state.", "The magnetic order is undecided, since the lowest states are too close to rank with confidence.", "The gap depends on the order: in r²SCAN+rVV10 and on the same k-points, another state, with opposed spins and no net moment, has a gap that is 0.05 eV wider."]}, "run_times": {"this_property": ["HSE06 single point with band energies (8 atoms, 45 k-points, bands at 9 k-points, spin-polarised): 5.1 min on 16 vCPUs (Intel Xeon).", "r²SCAN+rVV10 single point with independent-particle optics, 2 runs (8 atoms, 256 k-points, spin-polarised): 1.7 min (1 k-point for the optics, 28 empty bands) and 4.0 min (55 empty bands, k·p interpolation between the k-points) on 16 vCPUs (Intel Xeon).", "Together these used 2.9 vCPU-hours."]}}